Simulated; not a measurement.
{"series": "Fluorite oxides with 1 Gd on cation sites and 1 Ta on cation sites, in a cell of 32 formula units, stress-free", "what_changes": "the host", "about": "These values are gathered from the members' own records, and the series may have further members that aren't given here. A pair of members is compared in the methods that have both. The methods disagree on it if two put it in opposite orders, each by more than any stated margin, and it's otherwise too close to tell if one is within that margin. Signs are counted likewise. A percentage is null where the mean size is within the margin. Agreement between methods doesn't show that they're right.", "quantities": [{"quantity": "the monoclinic (P2₁/c) phase's energy over the polar phase's, in meV per formula unit", "methods_and_checks": ["DFT, from structures that the learned potential PET-MAD proposed. Each semilocal functional has its own relaxations, and any other method is a single point on those of r²SCAN+rVV10. The nearest checks against measurements follow, for r²SCAN+rVV10. The tetragonal phase's energy over the monoclinic's at 0 K, against the heats of that change in hot HfO2 and ZrO2: 28% too high on 2 values (mark 30%); the change is 98% off. This missed our marks. Whether the dopants with which one lab found a high remanent polarisation (Y, La, Sr, Ba, Nd, Sm and Er) favour polar over monoclinic HfO2, at 6.25%, more than those with a low one (Al, Ga, In, Mg, Co and Ni): 42 of 42 pairs go the right way. This met our marks. The order within either group wasn't tested. Which way HfO2's phases move with more Y, Sr, Ba, Mg or Ce, against experiment: 5 of 6 go the right way. This met our marks. The wrong one is Mg's."], "members": [{"member": "Hf0.5Zr0.5O2", "r²SCAN+rVV10": -34.4, "r²SCAN": -50.7, "PBEsol": -52.0, "LDA": -40.1, "HSE06": -60.0}, {"member": "HfO2", "r²SCAN+rVV10": -39.3, "r²SCAN": -56.3, "PBEsol": -56.1, "LDA": -45.1, "HSE06": -63.7}, {"member": "ZrO2", "r²SCAN+rVV10": -30.3, "r²SCAN": -45.9, "PBEsol": -48.7, "LDA": -35.9, "HSE06": -57.0}], "agreement": {"margin": 2.0, "all methods": {"on_each_member's_sign": {"agree": 3, "disagree": 0}, "on_each_pair's_order": {"agree": 3, "disagree": 0}}, "r²SCAN against r²SCAN+rVV10": {"on_each_member's_sign": {"agree": 3, "disagree": 0}, "on_each_pair's_order": {"agree": 3, "disagree": 0}, "mean_difference": -16.3, "mean_absolute_difference_as_percent_of_the_mean_size": 47.0, "mean_absolute_difference_in_changes_between_members_as_percent_of_their_mean_size": 15.6}, "PBEsol against r²SCAN+rVV10": {"on_each_member's_sign": {"agree": 3, "disagree": 0}, "on_each_pair's_order": {"agree": 3, "disagree": 0}, "mean_difference": -17.6, "mean_absolute_difference_as_percent_of_the_mean_size": 50.8, "mean_absolute_difference_in_changes_between_members_as_percent_of_their_mean_size": 17.8}, "LDA against r²SCAN+rVV10": {"on_each_member's_sign": {"agree": 3, "disagree": 0}, "on_each_pair's_order": {"agree": 3, "disagree": 0}, "mean_difference": -5.7, "mean_absolute_difference_as_percent_of_the_mean_size": 16.4, "mean_absolute_difference_in_changes_between_members_as_percent_of_their_mean_size": 2.2}, "HSE06 against r²SCAN+rVV10": {"on_each_member's_sign": {"agree": 3, "disagree": 0}, "on_each_pair's_order": {"agree": 3, "disagree": 0}, "mean_difference": -25.6, "mean_absolute_difference_as_percent_of_the_mean_size": 73.8, "mean_absolute_difference_in_changes_between_members_as_percent_of_their_mean_size": 25.6}}}, {"quantity": "the tetragonal (P4₂/nmc) phase's energy over the polar phase's, in meV per formula unit", "methods_and_checks": ["DFT, from structures that the learned potential PET-MAD proposed. Each semilocal functional has its own relaxations, and any other method is a single point on those of r²SCAN+rVV10. The nearest checks against measurements follow, for r²SCAN+rVV10. The tetragonal phase's energy over the monoclinic's at 0 K, against the heats of that change in hot HfO2 and ZrO2: 28% too high on 2 values (mark 30%); the change is 98% off. This missed our marks. Whether the dopants with which one lab found a high remanent polarisation (Y, La, Sr, Ba, Nd, Sm and Er) favour polar over monoclinic HfO2, at 6.25%, more than those with a low one (Al, Ga, In, Mg, Co and Ni): 42 of 42 pairs go the right way. This met our marks. The order within either group wasn't tested. Which way HfO2's phases move with more Y, Sr, Ba, Mg or Ce, against experiment: 5 of 6 go the right way. This met our marks. The wrong one is Mg's."], "members": [{"member": "Hf0.5Zr0.5O2", "r²SCAN+rVV10": 47.8, "r²SCAN": 49.6, "PBEsol": 45.2, "LDA": 34.4, "HSE06": 48.0}, {"member": "HfO2", "note": "Its own record lists a doubt. Of the Hf and Zr that could have eight bonds in the tetragonal cell, fewer keep them in r²SCAN (60%) than in r²SCAN+rVV10 (100%). So that cell has distorted there, and part of the difference between the functionals is one of structure.", "r²SCAN+rVV10": 71.4, "PBEsol": 65.5, "LDA": 60.2, "HSE06": 66.8}, {"member": "ZrO2", "r²SCAN+rVV10": 23.5, "r²SCAN": 26.7, "PBEsol": 23.2, "LDA": 8.0, "HSE06": 28.4}]}, {"quantity": "the polar phase's gap, in eV", "methods_and_checks": ["DFT, from structures that the learned potential PET-MAD proposed. Each semilocal functional has its own relaxations, and any other method is a single point on those of r²SCAN+rVV10. The gap counts a defect's level. The nearest checks against measurements follow. The HSE06 gap, against a film of Hf0.5Zr0.5O2: 6% too high on 1 value (mark 10%). This met our marks."], "members": [{"member": "Hf0.5Zr0.5O2", "r²SCAN+rVV10": 4.2, "r²SCAN": 4.21, "PBEsol": 3.7, "LDA": 3.69, "HSE06": 5.34}, {"member": "HfO2", "r²SCAN+rVV10": 4.21, "r²SCAN": 4.22, "PBEsol": 3.72, "LDA": 3.71, "HSE06": 5.36}, {"member": "ZrO2", "r²SCAN+rVV10": 4.14, "r²SCAN": 4.15, "PBEsol": 3.64, "LDA": 3.63, "HSE06": 5.25}], "agreement": {"margin": 0.03, "all methods": {"on_each_member's_sign": {"agree": 3, "disagree": 0}, "on_each_pair's_order": {"agree": 2, "disagree": 0, "too_close_to_tell": 1}}, "r²SCAN against r²SCAN+rVV10": {"on_each_member's_sign": {"agree": 3, "disagree": 0}, "on_each_pair's_order": {"agree": 2, "disagree": 0, "too_close_to_tell": 1}, "mean_difference": 0.01, "mean_absolute_difference_as_percent_of_the_mean_size": 0.2, "mean_absolute_difference_in_changes_between_members_as_percent_of_their_mean_size": 0.0}, "PBEsol against r²SCAN+rVV10": {"on_each_member's_sign": {"agree": 3, "disagree": 0}, "on_each_pair's_order": {"agree": 2, "disagree": 0, "too_close_to_tell": 1}, "mean_difference": -0.497, "mean_absolute_difference_as_percent_of_the_mean_size": 11.9, "mean_absolute_difference_in_changes_between_members_as_percent_of_their_mean_size": 14.3}, "LDA against r²SCAN+rVV10": {"on_each_member's_sign": {"agree": 3, "disagree": 0}, "on_each_pair's_order": {"agree": 2, "disagree": 0, "too_close_to_tell": 1}, "mean_difference": -0.507, "mean_absolute_difference_as_percent_of_the_mean_size": 12.1, "mean_absolute_difference_in_changes_between_members_as_percent_of_their_mean_size": 14.3}, "HSE06 against r²SCAN+rVV10": {"on_each_member's_sign": {"agree": 3, "disagree": 0}, "on_each_pair's_order": {"agree": 2, "disagree": 0, "too_close_to_tell": 1}, "mean_difference": 1.13, "mean_absolute_difference_as_percent_of_the_mean_size": 27.1, "mean_absolute_difference_in_changes_between_members_as_percent_of_their_mean_size": 57.1}}}, {"quantity": "the barrier to uniform reversal by the tetragonal structure, in meV per formula unit", "methods_and_checks": ["DFT, from structures that the learned potential PET-MAD proposed. Each semilocal functional has its own relaxations, and any other method is a single point on those of r²SCAN+rVV10. A barrier is its top over the starting state, so it leaves out the larger climb from any lower structure on the way. Barriers have no measured values. The nearest checks against measurements follow, for r²SCAN+rVV10. The steepest slope of a uniform reversal's energy against its polarisation, on the route where it's least, against the coercive fields along c of (111) HfO2 films with Ce, Y or Zr: 7.7 times as large on 5 values (mark 50%). This missed our marks. Films switch by nuclei and moving walls."], "members": [{"member": "Hf0.5Zr0.5O2", "r²SCAN+rVV10": 57.1, "r²SCAN": 56.0, "PBEsol": 54.0, "LDA": 51.8, "HSE06": 54.5}, {"member": "HfO2", "r²SCAN+rVV10": 77.3, "r²SCAN": 76.5, "PBEsol": 72.2, "LDA": 71.3, "HSE06": 71.1}, {"member": "ZrO2", "r²SCAN+rVV10": 38.5, "r²SCAN": 37.0, "PBEsol": 38.1, "LDA": 35.8, "HSE06": 37.4}], "agreement": {"margin": 2.0, "all methods": {"on_each_member's_sign": {"agree": 3, "disagree": 0}, "on_each_pair's_order": {"agree": 3, "disagree": 0}}, "r²SCAN against r²SCAN+rVV10": {"on_each_member's_sign": {"agree": 3, "disagree": 0}, "on_each_pair's_order": {"agree": 3, "disagree": 0}, "mean_difference": -1.13, "mean_absolute_difference_as_percent_of_the_mean_size": 2.0, "mean_absolute_difference_in_changes_between_members_as_percent_of_their_mean_size": 1.8}, "PBEsol against r²SCAN+rVV10": {"on_each_member's_sign": {"agree": 3, "disagree": 0}, "on_each_pair's_order": {"agree": 3, "disagree": 0}, "mean_difference": -2.87, "mean_absolute_difference_as_percent_of_the_mean_size": 5.0, "mean_absolute_difference_in_changes_between_members_as_percent_of_their_mean_size": 12.1}, "LDA against r²SCAN+rVV10": {"on_each_member's_sign": {"agree": 3, "disagree": 0}, "on_each_pair's_order": {"agree": 3, "disagree": 0}, "mean_difference": -4.67, "mean_absolute_difference_as_percent_of_the_mean_size": 8.1, "mean_absolute_difference_in_changes_between_members_as_percent_of_their_mean_size": 8.5}, "HSE06 against r²SCAN+rVV10": {"on_each_member's_sign": {"agree": 3, "disagree": 0}, "on_each_pair's_order": {"agree": 3, "disagree": 0}, "mean_difference": -3.3, "mean_absolute_difference_as_percent_of_the_mean_size": 5.7, "mean_absolute_difference_in_changes_between_members_as_percent_of_their_mean_size": 13.1}}}, {"quantity": "the barrier to uniform reversal across the cation planes, in meV per formula unit", "methods_and_checks": ["DFT, from structures that the learned potential PET-MAD proposed. Each semilocal functional has its own relaxations, and any other method is a single point on those of r²SCAN+rVV10. A barrier is its top over the starting state, so it leaves out the larger climb from any lower structure on the way. Barriers have no measured values. The nearest checks against measurements follow, for r²SCAN+rVV10. The steepest slope of a uniform reversal's energy against its polarisation, on the route where it's least, against the coercive fields along c of (111) HfO2 films with Ce, Y or Zr: 7.7 times as large on 5 values (mark 50%). This missed our marks. Films switch by nuclei and moving walls."], "members": [{"member": "Hf0.5Zr0.5O2", "r²SCAN+rVV10": 145.7, "r²SCAN": 159.0, "PBEsol": 148.6, "LDA": 144.1, "HSE06": 178.2}, {"member": "HfO2", "r²SCAN+rVV10": 163.0, "r²SCAN": 176.7, "PBEsol": 163.1, "LDA": 158.7, "HSE06": 193.5}, {"member": "ZrO2", "r²SCAN+rVV10": 128.7, "r²SCAN": 141.6, "PBEsol": 133.7, "LDA": 130.1, "HSE06": 162.6}], "agreement": {"margin": 2.0, "all methods": {"on_each_member's_sign": {"agree": 3, "disagree": 0}, "on_each_pair's_order": {"agree": 3, "disagree": 0}}, "r²SCAN against r²SCAN+rVV10": {"on_each_member's_sign": {"agree": 3, "disagree": 0}, "on_each_pair's_order": {"agree": 3, "disagree": 0}, "mean_difference": 13.3, "mean_absolute_difference_as_percent_of_the_mean_size": 9.1, "mean_absolute_difference_in_changes_between_members_as_percent_of_their_mean_size": 2.3}, "PBEsol against r²SCAN+rVV10": {"on_each_member's_sign": {"agree": 3, "disagree": 0}, "on_each_pair's_order": {"agree": 3, "disagree": 0}, "mean_difference": 2.67, "mean_absolute_difference_as_percent_of_the_mean_size": 1.8, "mean_absolute_difference_in_changes_between_members_as_percent_of_their_mean_size": 14.3}, "LDA against r²SCAN+rVV10": {"on_each_member's_sign": {"agree": 3, "disagree": 0}, "on_each_pair's_order": {"agree": 3, "disagree": 0}, "mean_difference": -1.5, "mean_absolute_difference_as_percent_of_the_mean_size": 1.7, "mean_absolute_difference_in_changes_between_members_as_percent_of_their_mean_size": 16.6}, "HSE06 against r²SCAN+rVV10": {"on_each_member's_sign": {"agree": 3, "disagree": 0}, "on_each_pair's_order": {"agree": 3, "disagree": 0}, "mean_difference": 32.3, "mean_absolute_difference_as_percent_of_the_mean_size": 22.2, "mean_absolute_difference_in_changes_between_members_as_percent_of_their_mean_size": 9.9}}}, {"quantity": "the barrier on the lowest free path found, in meV per formula unit", "methods_and_checks": ["DFT, from structures that the learned potential PET-MAD proposed. Each semilocal functional has its own relaxations, and any other method is a single point on those of r²SCAN+rVV10. A barrier is its top over the starting state, so it leaves out the larger climb from any lower structure on the way. On a free path the rows of atoms needn't reverse in step, so its barrier depends on the cell's size. The main method is r²SCAN+rVV10. The other methods have only the saddle that is highest in the main one. Barriers have no measured values. The nearest checks against measurements follow, for r²SCAN+rVV10. The steepest slope of a uniform reversal's energy against its polarisation, on the route where it's least, against the coercive fields along c of (111) HfO2 films with Ce, Y or Zr: 7.7 times as large on 5 values (mark 50%). This missed our marks. Films switch by nuclei and moving walls."], "members": [{"member": "Hf0.5Zr0.5O2", "r²SCAN+rVV10": 51.1, "r²SCAN": 51.3, "PBEsol": 48.6, "LDA": 43.0, "HSE06": 49.9}, {"member": "HfO2", "r²SCAN+rVV10": 58.6, "r²SCAN": 62.7, "PBEsol": 57.6, "LDA": 57.7}, {"member": "ZrO2", "r²SCAN+rVV10": 33.1, "r²SCAN": 32.6, "PBEsol": 32.4, "LDA": 27.7, "HSE06": 32.8}]}, {"quantity": "the polarisation that reverses by the tetragonal structure, in μC/cm²", "methods_and_checks": ["DFT, from structures that the learned potential PET-MAD proposed. Each semilocal functional has its own relaxations, and any other method is a single point on those of r²SCAN+rVV10. The nearest checks against measurements follow, for r²SCAN+rVV10. The polarisation by the tetragonal route, against spontaneous ones inferred from Y-doped HfO2 films: 12% off on 3 values (mark 20%). This met our marks. That polarisation, against √3 times the remanent one of (111) HfO2 films with Ce, Y or Zr: 2.1 times as large on 5 values (mark 20%); the changes are 46% off; 2 of 2 go the right way. This missed our marks. A remanent value counts only the part of a film that is polar and switches."], "members": [{"member": "Hf0.5Zr0.5O2", "r²SCAN+rVV10": 53.6, "r²SCAN": 51.4, "PBEsol": 54.0, "LDA": 56.3}, {"member": "HfO2", "r²SCAN+rVV10": 53.8, "r²SCAN": 51.6, "PBEsol": 54.0, "LDA": 56.5}, {"member": "ZrO2", "r²SCAN+rVV10": 53.3, "r²SCAN": 51.1, "PBEsol": 54.0, "LDA": 56.1}], "agreement": {"margin": 0.3, "all methods": {"on_each_member's_sign": {"agree": 3, "disagree": 0}, "on_each_pair's_order": {"agree": 0, "disagree": 0, "too_close_to_tell": 3}}, "r²SCAN against r²SCAN+rVV10": {"on_each_member's_sign": {"agree": 3, "disagree": 0}, "on_each_pair's_order": {"agree": 1, "disagree": 0, "too_close_to_tell": 2}, "mean_difference": -2.2, "mean_absolute_difference_as_percent_of_the_mean_size": 4.1, "mean_absolute_difference_in_changes_between_members_as_percent_of_their_mean_size": 0.0}, "PBEsol against r²SCAN+rVV10": {"on_each_member's_sign": {"agree": 3, "disagree": 0}, "on_each_pair's_order": {"agree": 0, "disagree": 0, "too_close_to_tell": 3}, "mean_difference": 0.433, "mean_absolute_difference_as_percent_of_the_mean_size": 0.8, "mean_absolute_difference_in_changes_between_members_as_percent_of_their_mean_size": 100.0}, "LDA against r²SCAN+rVV10": {"on_each_member's_sign": {"agree": 3, "disagree": 0}, "on_each_pair's_order": {"agree": 1, "disagree": 0, "too_close_to_tell": 2}, "mean_difference": 2.73, "mean_absolute_difference_as_percent_of_the_mean_size": 5.1, "mean_absolute_difference_in_changes_between_members_as_percent_of_their_mean_size": 20.0}}}, {"quantity": "the polarisation that reverses across the cation planes, in μC/cm²", "methods_and_checks": ["DFT, from structures that the learned potential PET-MAD proposed. Each semilocal functional has its own relaxations, and any other method is a single point on those of r²SCAN+rVV10. The nearest checks against measurements follow, for r²SCAN+rVV10. The polarisation by the tetragonal route, against spontaneous ones inferred from Y-doped HfO2 films: 12% off on 3 values (mark 20%). This met our marks. That polarisation, against √3 times the remanent one of (111) HfO2 films with Ce, Y or Zr: 2.1 times as large on 5 values (mark 20%); the changes are 46% off; 2 of 2 go the right way. This missed our marks. A remanent value counts only the part of a film that is polar and switches."], "members": [{"member": "Hf0.5Zr0.5O2", "r²SCAN+rVV10": 67.1, "r²SCAN": 68.7, "PBEsol": 67.0, "LDA": 66.7}, {"member": "HfO2", "r²SCAN+rVV10": 67.9, "r²SCAN": 69.3, "PBEsol": 67.7, "LDA": 67.3}, {"member": "ZrO2", "r²SCAN+rVV10": 66.5, "r²SCAN": 68.1, "PBEsol": 66.4, "LDA": 66.2}], "agreement": {"margin": 0.3, "all methods": {"on_each_member's_sign": {"agree": 3, "disagree": 0}, "on_each_pair's_order": {"agree": 3, "disagree": 0}}, "r²SCAN against r²SCAN+rVV10": {"on_each_member's_sign": {"agree": 3, "disagree": 0}, "on_each_pair's_order": {"agree": 3, "disagree": 0}, "mean_difference": 1.53, "mean_absolute_difference_as_percent_of_the_mean_size": 2.3, "mean_absolute_difference_in_changes_between_members_as_percent_of_their_mean_size": 14.3}, "PBEsol against r²SCAN+rVV10": {"on_each_member's_sign": {"agree": 3, "disagree": 0}, "on_each_pair's_order": {"agree": 3, "disagree": 0}, "mean_difference": -0.133, "mean_absolute_difference_as_percent_of_the_mean_size": 0.2, "mean_absolute_difference_in_changes_between_members_as_percent_of_their_mean_size": 7.1}, "LDA against r²SCAN+rVV10": {"on_each_member's_sign": {"agree": 3, "disagree": 0}, "on_each_pair's_order": {"agree": 3, "disagree": 0}, "mean_difference": -0.433, "mean_absolute_difference_as_percent_of_the_mean_size": 0.6, "mean_absolute_difference_in_changes_between_members_as_percent_of_their_mean_size": 21.4}}}]}